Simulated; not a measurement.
{"formula": "MgCo4(P2O7)4", "space_group": "P1", "property": "magnetic ground state among collinear orders", "method": {"name": "r²SCAN+U (U = 2.3 eV on Co)", "program": "dft", "known_error": "On oxides and halides with a U in our tests, it told rightly whether a magnet has a net moment or is an antiferromagnet in 158 of 184, missed measured ordered moments by 0.3 μB on average, and gave an order to 10 of 11 that really have none. Its competing phases and elements may have used any of our builds. Put on one zero, their energies agreed within 0.13 meV per atom in nine of ten, but about one magnetic run in fifty ended in another state."}, "notes": ["The moments are spins alone, and a site's is that within a sphere whose radius is about 0.4 of its atom's shortest bond.", "A label such as Co1 counts that element's sites, in the structure's order.", "In our tests on oxides, the gap in r²SCAN with a U missed measured ones by 0.5 eV on average, and was about as often too wide as too narrow."], "caution": "Some of these results are doubtful; see the notes after them.", "structure": {"cell": {"a": 6.928, "b": 8.085, "c": 9.393, "alpha": 90.77, "beta": 108.44, "gamma": 89.66}, "sites": [["Mg", "1a", 0.0034, -0.0018, 0.0037], ["Co", "1a", 0.1933, 0.1665, 0.4154], ["Co", "1a", 0.2214, 0.2364, 0.9035], ["Co", "1a", 0.6151, 0.665, 0.9284], ["Co", "1a", 0.6454, 0.7156, 0.4332], ["P", "1a", 0.3738, 0.8511, 0.6379], ["P", "1a", 0.4005, 0.5119, 0.138], ["P", "1a", 0.444, 0.0151, 0.2206], ["P", "1a", 0.4528, 0.3552, 0.7027], ["P", "1a", 0.84, 0.9046, 0.2172], ["P", "1a", 0.8496, 0.478, 0.7217], ["P", "1a", 0.9807, 0.9798, 0.6329], ["P", "1a", 0.9959, 0.3942, 0.1263], ["O", "1a", 0.014, 0.2514, 0.0214], ["O", "1a", 0.0111, 0.112, 0.5281], ["O", "1a", 0.0253, 0.0474, 0.7952], ["O", "1a", 0.0173, 0.3369, 0.2819], ["O", "1a", 0.0377, 0.0003, 0.2491], ["O", "1a", 0.0563, 0.3964, 0.769], ["O", "1a", 0.1473, 0.8357, 0.6425], ["O", "1a", 0.1637, 0.5291, 0.1267], ["O", "1a", 0.3047, 0.016, 0.0576], ["O", "1a", 0.3258, 0.349, 0.5397], ["O", "1a", 0.3937, 0.157, 0.3117], ["O", "1a", 0.388, 0.0135, 0.56], ["O", "1a", 0.4131, 0.3453, 0.0614], ["O", "1a", 0.4093, 0.2102, 0.7913], ["O", "1a", 0.4099, 0.7183, 0.5324], ["O", "1a", 0.436, 0.5223, 0.7724], ["O", "1a", 0.4382, 0.6536, 0.0423], ["O", "1a", 0.4442, 0.8482, 0.2921], ["O", "1a", 0.5155, 0.8484, 0.7965], ["O", "1a", 0.5296, 0.521, 0.2982], ["O", "1a", 0.6708, 0.0424, 0.2166], ["O", "1a", 0.6899, 0.3345, 0.7142], ["O", "1a", 0.7773, 0.8963, 0.5811], ["O", "1a", 0.7933, 0.4827, 0.0624], ["O", "1a", 0.8026, 0.5569, 0.5698], ["O", "1a", 0.8028, 0.8477, 0.0527], ["O", "1a", 0.8322, 0.6109, 0.8367], ["O", "1a", 0.8347, 0.7678, 0.3215]], "relaxed_in": "r²SCAN+U (U = 2.3 eV on Co)", "starting_structure": "a calculated one from the Materials Project"}, "values": {"magnetic_order": "ferrimagnetic", "kind_of_order_is_decided_in_this_method": false, "net_moment_μB_per_formula_unit": 0.0, "site_moments_μB": {"Co1": 3.04, "Co2": -2.98, "Co3": -3.01, "Co4": 3.07, "O1": -0.09, "O2": 0.12, "O3": -0.05, "O4": -0.06, "O5": 0.04, "O6": -0.13, "O10": 0.07, "O11": 0.15, "O12": 0.34, "O13": -0.15, "O14": -0.06, "O15": 0.33, "O16": -0.04, "O17": -0.17, "O18": 0.12, "O19": -0.06, "O20": 0.03, "O23": 0.07, "O24": -0.29, "O26": -0.04, "O27": -0.27, "O28": 0.08}, "list_of_orders": [{"order": "the ground state's order (spins opposed in none of the Co2–Co3 pairs at 4.38 Å, all of the Co1–Co2 pairs at 4.55 Å, all of the Co3–Co4 pairs at 4.69 Å and all at 4.75 Å)", "energy_meV_per_magnetic_atom": -42}, {"order": "spins opposed in all of the Co2–Co3 pairs at 4.38 Å, none of the Co1–Co2 pairs at 4.55 Å, all of the Co3–Co4 pairs at 4.69 Å and all at 4.75 Å", "energy_meV_per_magnetic_atom": -27}, {"order": "spins opposed in none of the Co2–Co3 pairs at 4.38 Å, all of the Co1–Co2 pairs at 4.55 Å, none of the Co3–Co4 pairs at 4.69 Å and none at 4.75 Å", "energy_meV_per_magnetic_atom": -25}, {"order": "parallel spins", "energy_meV_per_magnetic_atom": 0}]}, "ground_state": {"method": "r²SCAN+U", "program": "dft", "energy_above_hull_meV_per_atom": 113}, "notes_on_the_results": {"notes": ["By their coarse meshes of k-points, the list's energies can be several meV off.", "Spins are parallel out to 4.38 Å, and opposed in all of the Co1–Co2 pairs at 4.55 Å and in all of the Co3–Co4 pairs at 4.69 Å.", "This is the lowest state found from 45 collinear starts. The list's distances and energies, per Co, are from rougher runs with fewer k-points, on one structure close to the final one. With the two compared states relaxed and with the full k-points, this state lies 23 meV per Co below parallel spins. The list leaves out further states, from −24 up.", "The electrons with a U may settle in several states, and this is the lowest that a search found in this cell."]}}